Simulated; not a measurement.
{"formula": "Mn3Pd12Zn", "space_group": "P4/mmm", "property": "magnetic ground state among collinear orders", "method": {"name": "r²SCAN", "program": "dft", "known_error": "On metals of V to Ni other than oxides and halides in our tests, it told rightly whether a magnet has a net moment or is an antiferromagnet in 82 of 96, made strong magnets' net moments 14% too large on average, and gave moments to 13 of 22 that have no magnetic order. Its competing phases and elements may have used any of our builds. Put on one zero, their energies agreed within 0.13 meV per atom in nine of ten, but about one magnetic run in fifty ended in another state."}, "notes": ["The moments are spins alone, and a site's is that within a sphere whose radius is about 0.4 of its atom's shortest bond.", "A label such as Mn1 counts that element's sites, in the structure's order.", "Plain r²SCAN's moments in the antiferromagnetic metals that we tested were about right where the measured ones are large, but 1 to 2 μB too high where those are about 2 μB or less. Plain r²SCAN also gives moments, small or large, to many metals that have no magnetic order."], "caution": "Some of these results are doubtful; see the notes after them.", "structure": {"cell": {"a": 3.898, "c": 15.544}, "sites": [["Mn", "1a", 0, 0, 0], ["Mn", "2g", 0, 0, 0.2515], ["Pd", "1c", 0.5, 0.5, 0], ["Pd", "1d", 0.5, 0.5, 0.5], ["Pd", "2h", 0.5, 0.5, 0.2509], ["Pd", "4i", 0, 0.5, 0.1257], ["Pd", "4i", 0, 0.5, 0.3765], ["Zn", "1b", 0, 0, 0.5]], "relaxed_in": "r²SCAN", "starting_structure": "a calculated one from the Alexandria database"}, "values": {"magnetic_order": "antiferromagnetic", "kind_of_order_is_decided_in_this_method": false, "net_moment_μB_per_formula_unit": 0.0, "site_moments_μB": {"Mn1": [4.19, -4.19], "Mn2": [4.16, -4.16], "Pd1": [0.23, -0.23], "Pd3": [0.23, -0.23], "Pd4": [0.24, -0.24], "Pd5": [0.12, -0.12]}, "list_of_orders": [{"order": "the ground state's order (spins opposed in none of the Mn1–Mn1 pairs at 3.89 Å, none of the Mn1–Mn2 pairs at 3.94 Å and all of the Mn2–Mn2 pairs at 7.76 Å)", "energy_meV_per_magnetic_atom": -5.9}, {"order": "spins opposed in none of the Mn1–Mn1 pairs at 3.89 Å, half of the Mn1–Mn2 pairs at 3.94 Å and all of the Mn2–Mn2 pairs at 7.76 Å", "energy_meV_per_magnetic_atom": -5.5}, {"order": "parallel spins", "energy_meV_per_magnetic_atom": 0}, {"order": "spins opposed in all of the Mn1–Mn1 pairs at 3.89 Å, none of the Mn1–Mn2 pairs at 3.94 Å and all of the Mn2–Mn2 pairs at 7.76 Å", "energy_meV_per_magnetic_atom": 44}]}, "ground_state": {"method": "r²SCAN", "program": "dft", "energy_above_hull_meV_per_atom": 15}, "notes_on_the_results": {"notes": ["By their coarse meshes of k-points, the list's energies can be several meV off.", "The magnetic order is undecided, since the lowest states are too close to rank with confidence. One of them has a net moment of 5.2 μB per formula unit, and the values are for another. Spins are parallel out to 6.76 Å, and opposed in all of the Mn2–Mn2 pairs at 7.72 Å and in none of the Mn1–Mn1 pairs at 7.80 Å. The spins form (001) layers 3.9 to 7.7 Å apart, three up and three down.", "This is the lowest state found from 15 collinear starts. The list's distances and energies, per Mn, are from rougher runs with fewer k-points, on the structure relaxed from parallel spins. With the two compared states relaxed and with the full k-points, this state lies 4.1 meV per Mn below parallel spins. The list leaves out further states, from +5.4 up."]}}